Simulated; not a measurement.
{"formula": "AgPdTeO6", "space_group": "P-31c", "property": "magnetocrystalline anisotropy and orbital moments", "method": {"name": "r²SCAN with spin–orbit coupling, by second variation with a local stand-in for r²SCAN's exchange–correlation kernel in the spins' response", "program": "dft", "known_error": "On 20 ferromagnetic metals in our tests, given their measured structures and orders, it had the measured easy direction for 15 and the anisotropy constant within a factor of two for 10, but another order can reverse its sign."}, "notes": ["These values belong to the calculated collinear order, which may well not be the real one, and another order would have others.", "The finest k-mesh has 1,568 points, with 126 empty bands and a smearing of 0.1 eV.", "The remaining notes are on the crystal's structure and ground state.", "Without a U, r²SCAN can turn an insulating oxide or halide with moments into a metal.", "r²SCAN can give a metal moments that are too large, or that the real one lacks, and can choose the wrong order."], "caution": "The crystal's structure or ground state is in some doubt; see the notes after the results.", "structure": {"cell": {"a": 5.173, "c": 9.505}, "sites": [["Ag", "2b", 0, 0, 0], ["Pd", "2c", "1/3", "2/3", 0.25], ["Te", "2d", "2/3", "1/3", 0.25], ["O", "12i", 0.0071, 0.3672, 0.6372]], "relaxed_in": "r²SCAN", "starting_structure": "a calculated one from the Alexandria database"}, "values": {"anisotropy_constant_MJ_per_m3": null}, "ground_state": {"method": "r²SCAN", "program": "dft", "energy_above_hull_meV_per_atom": 4, "magnetic_order": "ferromagnetic"}, "notes_on_the_results": {"notes": ["None of the figures below is given as a value, since it is an oxide or a halide that comes out as a metal, which is often false and then spoils the anisotropy.", "Spin–orbit coupling is added to the collinear state by second variation. In r²SCAN the spin moments within atomic spheres are Ag 0.44, Pd 0.04, O 0.08 μB. The net spin moment gives μ₀M = 0.11 T.", "The easy axis comes out as c. Spins at right angles to it, along [1 −1 0], cost 0.303 meV per magnetic atom more, so K = 0.44 MJ/m³, to within about 0.03 from the k-points and their smearing.", "Orbital moments within atomic spheres, in second variation, with the spins along c and then along [1 −1 0], and positive where parallel to the atom's spin: Ag 0.083 and 0.090; Pd 0.008 and −0.002 μB.", "The remaining notes are on the crystal's structure and ground state.", "The Ag ions lie on a symmetry axis and, by a rough count from the net moment, may have their d level partly filled. Uniform strains that split it led to no clearly lower state, but no run started from a Jahn–Teller distortion that alternates from ion to ion. So r²SCAN could have missed a gap that needs such a distortion, or an order of the orbitals or charges."]}, "run_times": {"this_property": ["r²SCAN single point with force-theorem magnetic anisotropy, 2 runs (18 atoms, 196 k-points, spin-polarised): 33 s and 98 s (1,568-point k-mesh for the non-self-consistent bands) on 16 vCPUs (AMD EPYC).", "pymatgen, Ewald sums of magnetic dipoles: 2 s on 4 vCPUs (AMD EPYC).", "Together these used 35 vCPU-minutes."]}}